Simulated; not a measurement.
{"formula": "ZnGa2Te4", "space_group": "I-4", "property": "point defect", "of": {"defect": "Li on Zn's site"}, "method": {"name": "r²SCAN+rVV10 supercell at one k-point, searched from several starting structures in PBEsol, corrected for its size, and set against HSE06's band edges", "program": "VASP 6.6.1, with our DFT code for the band edges and the permittivity, and pydefect 0.10.1 for the correction", "known_error": "Twenty-four acceptors' levels were 0.26 eV from measured ones on average, and mostly too deep; formation energies were 0.5 eV off for Schottky and Frenkel pairs, nearly all in halides, and a like calculation of neutral oxygen vacancies was 0.8 eV off."}, "notes": ["Charges from +1 to −1 were calculated, in a supercell of 56 atoms whose images lie 11.9 Å apart. There, at one mean-value k-point, away from Γ, VASP relaxed eight defect structures with PBEsol, and then, with r²SCAN+rVV10, the best at each charge that the defect held. A relaxation stops, often at its first step in the second functional, once it is predicted to gain under 4 meV more in the first or 8 meV in the second, and that gain is counted. One that runs out of steps may have up to 50 meV left. The size correction (after Kumagai and Oba) uses a static permittivity of 11.4 to 11.9 by axis.", "Only the nearest neighbours are listed, so longer bonds may be left out.", "The remaining notes are on the crystal's structure and ground state.", "The gap in r²SCAN+rVV10 is typically 20 to 30% too narrow, by our tests.", "With spin–orbit coupling a gap in r²SCAN+rVV10 is usually too narrow, so it needn't be nearer the real one than the gap without."], "structure": {"cell": {"a": 5.971, "c": 11.811}, "sites": [["Zn", "2a", 0, 0, 0], ["Ga", "2b", 0, 0, 0.5], ["Ga", "2c", 0, 0.5, 0.25], ["Te", "8g", 0.2327, 0.2645, 0.6335]], "relaxed_in": "r²SCAN+rVV10", "starting_structure": "a calculated one from the Materials Project"}, "values": {"host_band_gap_eV": 1.8, "stable_charges": [0, -1], "transition_levels": [{"charges": "0/-1", "above_valence_band_eV": 0.05, "below_conduction_band_eV": 1.76, "kind": "shallow acceptor"}], "formation_energy_with_fermi_level_at_valence_band_top_eV": {"0": 0.82, "-1": 0.87}, "formation_energy_with_fermi_level_in_mid_gap_eV": -0.03, "growth_for_these_energies": {"favours_the_defect": "most", "chemical_potentials_from_elements_at_0_K_eV": {"Li": -1.87, "Zn": -1.14}, "in_equilibrium_with": ["solid Ga₂Te₅ from the Materials Project", "solid LiGa₃Te₅ from the Materials Project", "solid LiGaTe₂ from the Materials Project"]}}, "ground_state": {"method": "r²SCAN+rVV10", "program": "our DFT code", "energy_above_hull_meV_per_atom": 0, "magnetic_order": "none"}, "notes_on_the_results": {"notes": ["Aligned by the mean electrostatic potential, HSE06's valence-band top lies 0.21 eV below r²SCAN+rVV10's, and its conduction-band bottom 0.22 eV above r²SCAN+rVV10's, whose gap is 1.37 eV with the supercell's settings. These values leave out spin–orbit coupling, which narrows the ground state's gap by 0.27 eV. Unless it is said below, a deep level stays put while those edges move, so its depth changes by that edge's shift.", "The level (0/−1) is shallow: no deeper state of its hole was found by a search that began in PBEsol, and a hydrogen-like model with a calculated band mass of 0.46 free-electron masses binds it by roughly 0.046 eV.", "At a charge of −1, it has 4 Te at 2.71 Å, where Zn had 4 Te at 2.65 Å.", "With the Fermi level less than 0.93 eV below the conduction-band bottom its energy is below zero, so it would form until it had pushed the Fermi level back."]}, "run_times": {"this_property": ["Our DFT code, r²SCAN single point, 2 runs (7 atoms): 6 s (4×4×4 k-mesh) and 13 s (200 k-points) on 4 vCPUs.", "Our DFT code, r²SCAN single point with band energies, 2 runs (7 atoms, 4×4×4 k-mesh): 8 s (bands at 27 k-points) and 18 s (bands at 62 k-points) on 4 vCPUs.", "Our DFT code, HSE06 single point with band energies (7 atoms, 75 k-points, bands at 4 k-points): 1.8 min on 16 vCPUs (AMD EPYC).", "Our DFT code, r²SCAN single point with band energies (7 atoms, 5×5×5 k-mesh, bands at 4 k-points): 9 s on 4 vCPUs (AMD EPYC).", "Our DFT code, r²SCAN DFPT Γ-point phonons, permittivity and Born charges with their ground state (7 atoms, 75 k-points, 7×7×7 k-mesh for the density and further k-points of its own for the field's response): 65 s on 16 vCPUs (AMD EPYC).", "pydefect, finite-size charge corrections, 7 runs: 2 s each on 4 vCPUs (Intel Xeon), summing to 14 s.", "Its runs, timed or not, include those on the perfect crystal, and any on an element, but not those behind its hull of competing phases."]}}